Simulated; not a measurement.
{"formula": "BaTbMn2O5", "space_group": "P4/nmm", "property": "electric field gradients and quadrupole couplings", "method": {"name": "r²SCAN+U (U = 1.7 eV on Mn)", "program": "our DFT code", "known_error": "In our tests on 74 crystals, none a known magnet or with a U, 83 quadrupole couplings lay typically 10% from the measured ones, but small ones can be far off, and in four salts with nearly degenerate d orbitals Fe's Mössbauer splittings were mostly 1.6 to 3 times too large."}, "notes": ["The gradients are for atoms at rest. Vzz is the tensor's principal value of largest size. A coupling is the size of eQVzz/h, for the isotope's tabulated quadrupole moment Q (Stone, IAEA, INDC(NDS)-0833, 2021). A site's number counts its element's sites in the structure's order.", "The gradients are those of the magnetic state, whose order, uneven filling of the orbitals or slight distortion can give a site a gradient or an asymmetry that the structure's symmetry forbids. Where it makes a site's atoms differ, the largest is given. An NQR line leaves out the hyperfine field of that order, which would split it.", "In our tests on five metals of lanthanides with 4f in the core, each relaxed in both codes, our DFT code's and VASP's gradients at atoms other than the lanthanide and Pt differed by up to a quarter, and small ones and their asymmetries by more.", "Any hyperfine field from the 4f moments of Tb is left out.", "The remaining notes are on the crystal's structure and ground state.", "Tb is calculated as trivalent, with its 4f electrons held in the core, so their moment and levels are left out. Its PAW file is pslibrary's, regenerated with an added f projector that was set by agreement with VASP.", "r²SCAN+U can choose the wrong magnetic order, or give one to a crystal that really has none."], "caution": "Some of these results are doubtful; see the notes after them.", "values": {"sites": {"Ba": {"Vzz_1e21_V_per_m2": 10.9, "asymmetry": 0.0, "isotope": "137Ba", "quadrupole_coupling_size_MHz": 62.3, "highest_NQR_line_MHz": 31.2}, "Tb": {"Vzz_1e21_V_per_m2": null}, "Mn1": {"Vzz_1e21_V_per_m2": 2.62, "asymmetry": 0.0, "Vzz_axis": "along c (towards a neighbouring O)", "isotope": "55Mn", "quadrupole_coupling_size_MHz": 20.9, "highest_NQR_line_MHz": 6.28}, "Mn2": {"Vzz_1e21_V_per_m2": -0.69, "asymmetry": 0.0, "Vzz_axis": "along c (towards a neighbouring O)", "isotope": "55Mn", "quadrupole_coupling_size_MHz": 5.47, "highest_NQR_line_MHz": 1.64}, "O1": {"Vzz_1e21_V_per_m2": 3.95, "asymmetry": 0.0, "isotope": "17O", "quadrupole_coupling_size_MHz": 2.45, "highest_NQR_line_MHz": 0.734}, "O2": {"Vzz_1e21_V_per_m2": 6.07, "asymmetry": 0.22, "isotope": "17O", "quadrupole_coupling_size_MHz": 3.76, "highest_NQR_line_MHz": 1.12}}}, "structure": {"origin_choice": 2, "cell": {"a": 5.571, "c": 7.615}, "sites": [["Ba", "2a", 0.75, 0.25, 0], ["Tb", "2b", 0.75, 0.25, 0.5], ["Mn", "2c", 0.25, 0.25, 0.2602], ["Mn", "2c", 0.25, 0.25, 0.7259], ["O", "2c", 0.25, 0.25, 0.9953], ["O", "8j", 0.0063, 0.0063, 0.685]], "relaxed_in": "r²SCAN+U (U = 1.7 eV on Mn)", "starting_structure": "a calculated one from the Materials Project"}, "ground_state": {"method": "r²SCAN+U", "program": "our DFT code", "energy_above_hull_meV_per_atom": 0, "magnetic_order_without_4f_moments": "antiferromagnetic", "kind_of_order_is_decided_in_this_method": false}, "notes_on_the_results": {"notes": ["In 10²¹ V/m², Vzz comes out as −0.49 (asymmetry 0.00) at Tb. That isn't given as a value, since the 4f electrons are frozen as a round shell, which leaves out their own gradient.", "By Löwdin's projections, Mn1's d orbitals hold 5.23 electrons, and dxy + dx²−y² − (dxz + dyz)/2 − dz² is −0.03, with z along the axis of Vzz; Mn2's d orbitals hold 5.12 electrons, and dxy + dx²−y² − (dxz + dyz)/2 − dz² is −0.32, with z along the axis of Vzz. These counts move charge from anions to cations, so they compare only between sites with like neighbours, and to about 0.03 electron. A positive imbalance makes Vzz more positive, but uneven p orbitals, which aren't counted, often outweigh it.", "At Ba, O1 and O2, a coarser mesh of k-points may change the gradient by up to a quarter, or by 0.04 × 10²¹ V/m² where it is small.", "The remaining notes are on the crystal's structure and ground state.", "The Mn ions lie on a symmetry axis and, by a rough count from the net moment, may have their d level partly filled, and no run started from a Jahn–Teller distortion that alternates from ion to ion. So r²SCAN+U could have missed a gap that needs such a distortion, or an order of the orbitals or charges.", "The electrons with a U may settle in several states, and this is the lowest that a search found in this cell.", "The crystal comes out as a metal with its U, which suits insulators: a U favours moments, and an order of charges or orbitals that would open a gap can be missed."]}, "run_times": {"this_property": ["Our DFT code, r²SCAN+U single point with electric field gradients, 2 runs (18 atoms, spin-polarised): 47 s (392 k-points) and 1.7 min (768 k-points) on 16 vCPUs (AMD EPYC).", "Our DFT code, r²SCAN+U single point (18 atoms, 392 k-points, spin-polarised): 91 s on 16 vCPUs (AMD EPYC).", "Together these used 63 vCPU-minutes."]}}